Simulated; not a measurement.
{"series": "the step X–Y + H₂ → X–H + H–Y (X and Y are the bond's own atoms), at the bonds of one interface in a stack of Al₂SiO₅ on GaN(0001), at interface 1, the Ga face, (0001), of GaN under Al₂SiO₅", "what_changes": "the bond", "about": "These values are gathered from the members' own records, and the series may have further members that aren't given here. A pair of members is compared in the methods that have both. The methods disagree on it if two put it in opposite orders, each by more than any stated margin, and it's otherwise too close to tell if one is within that margin. Signs are counted likewise. A percentage is null where the mean size is within the margin. Agreement between methods doesn't show that they're right.", "quantities": [{"quantity": "the barrier from the start, in eV", "methods_and_checks": ["Plane-wave PAW DFT, with waves that fade out about a cutoff of 510 eV and end at 561, the one k-point (¼, ¼, ¼) and 0.01 eV of Gaussian smearing. A learned potential proposed each route, and r²SCAN and HSE06 each relaxed its ends and its elastic band, unless a member's note says otherwise. The other hybrids are single points on HSE06's path, and the other functionals on r²SCAN's. Each member has its own lowest route, so the partner atoms can differ, as well as what the series changes. A route has a start and an end. Each is this route's own local minimum, with the reactants or the products side by side, and their lowest form can lie well under it. Against 10 measured activation energies of H₂'s reaction with dangling bonds and of the H's loss, with zero-point terms, HSE06 was 0.35 eV off on average (16% of their size). That missed our marks, but beat predicting no change between like cases. The others' mean misses were: HISS 0.36 eV (17%), r²SCAN 0.39 eV (18%). At the Si and Ge of a channel, its barriers counted from H₂ in the gas were on average 0.33 eV too low (21%), and its energies to free an H atom 0.48 eV too high (18%). Some of the measured barriers count from H₂ dissolved in the oxide, which could move that first error by 0.1 eV (6%) either way. Those are all in Si, SiGe, SiC or SiO₂, and no other material's, passivant's or step's energy was checked."], "members": [{"member": "one of the stack's own Al–O bonds, at Al189–O156, 1.4 Å into the amorphous Al₂SiO₅ from interface 1, the Ga face, (0001), of GaN under Al₂SiO₅", "note": "In HSE06 and r²SCAN no part of the molecule ends on the bond's own Al189.", "HSE06": 2.58, "HISS": 2.75, "r²SCAN": 2.62, "r²SCAN+rVV10": 2.6, "RPBE": 2.49}, {"member": "one of the stack's own Ga–O bonds, at Ga148–O163, 0.1 Å into the amorphous Al₂SiO₅ from interface 1, the Ga face, (0001), of GaN under Al₂SiO₅", "note": "In r²SCAN another route's end, with the products placed otherwise, lies 0.51 eV under this one's, so the barrier from there is that much higher.", "HSE06": 1.18, "HISS": 1.21, "r²SCAN": 1.21, "r²SCAN+rVV10": 1.22, "RPBE": 1.25}], "agreement": {"margin": 0.05, "all methods": {"on_each_member's_sign": {"agree": 2, "disagree": 0}, "on_each_pair's_order": {"agree": 1, "disagree": 0}}, "HISS against HSE06": {"on_each_member's_sign": {"agree": 2, "disagree": 0}, "on_each_pair's_order": {"agree": 1, "disagree": 0}, "mean_difference": 0.1, "mean_absolute_difference_as_percent_of_the_mean_size": 5.3, "mean_absolute_difference_in_changes_between_members_as_percent_of_their_mean_size": 10.0}, "r²SCAN against HSE06": {"on_each_member's_sign": {"agree": 2, "disagree": 0}, "on_each_pair's_order": {"agree": 1, "disagree": 0}, "mean_difference": 0.035, "mean_absolute_difference_as_percent_of_the_mean_size": 1.9, "mean_absolute_difference_in_changes_between_members_as_percent_of_their_mean_size": 0.7}, "r²SCAN+rVV10 against HSE06": {"on_each_member's_sign": {"agree": 2, "disagree": 0}, "on_each_pair's_order": {"agree": 1, "disagree": 0}, "mean_difference": 0.03, "mean_absolute_difference_as_percent_of_the_mean_size": 1.6, "mean_absolute_difference_in_changes_between_members_as_percent_of_their_mean_size": 1.4}, "RPBE against HSE06": {"on_each_member's_sign": {"agree": 2, "disagree": 0}, "on_each_pair's_order": {"agree": 1, "disagree": 0}, "mean_difference": -0.01, "mean_absolute_difference_as_percent_of_the_mean_size": 4.3, "mean_absolute_difference_in_changes_between_members_as_percent_of_their_mean_size": 11.4}}}, {"quantity": "the reverse barrier, in eV", "methods_and_checks": ["Plane-wave PAW DFT, with waves that fade out about a cutoff of 510 eV and end at 561, the one k-point (¼, ¼, ¼) and 0.01 eV of Gaussian smearing. A learned potential proposed each route, and r²SCAN and HSE06 each relaxed its ends and its elastic band, unless a member's note says otherwise. The other hybrids are single points on HSE06's path, and the other functionals on r²SCAN's. Each member has its own lowest route, so the partner atoms can differ, as well as what the series changes. A route has a start and an end. Each is this route's own local minimum, with the reactants or the products side by side, and their lowest form can lie well under it. Against 10 measured activation energies of H₂'s reaction with dangling bonds and of the H's loss, with zero-point terms, HSE06 was 0.35 eV off on average (16% of their size). That missed our marks, but beat predicting no change between like cases. The others' mean misses were: HISS 0.36 eV (17%), r²SCAN 0.39 eV (18%). At the Si and Ge of a channel, its barriers counted from H₂ in the gas were on average 0.33 eV too low (21%), and its energies to free an H atom 0.48 eV too high (18%). Some of the measured barriers count from H₂ dissolved in the oxide, which could move that first error by 0.1 eV (6%) either way. Those are all in Si, SiGe, SiC or SiO₂, and no other material's, passivant's or step's energy was checked."], "members": [{"member": "one of the stack's own Al–O bonds, at Al189–O156, 1.4 Å into the amorphous Al₂SiO₅ from interface 1, the Ga face, (0001), of GaN under Al₂SiO₅", "note": "In HSE06 and r²SCAN no part of the molecule ends on the bond's own Al189.", "HSE06": 0.62, "HISS": 0.72, "r²SCAN": 0.58, "r²SCAN+rVV10": 0.56, "RPBE": 0.5}, {"member": "one of the stack's own Ga–O bonds, at Ga148–O163, 0.1 Å into the amorphous Al₂SiO₅ from interface 1, the Ga face, (0001), of GaN under Al₂SiO₅", "note": "In r²SCAN another route's end, with the products placed otherwise, lies 0.51 eV under this one's, so the barrier from there is that much higher.", "HSE06": 0.3, "HISS": 0.37, "r²SCAN": 0.24, "r²SCAN+rVV10": 0.23, "RPBE": 0.16}], "agreement": {"margin": 0.05, "all methods": {"on_each_member's_sign": {"agree": 2, "disagree": 0}, "on_each_pair's_order": {"agree": 1, "disagree": 0}}, "HISS against HSE06": {"on_each_member's_sign": {"agree": 2, "disagree": 0}, "on_each_pair's_order": {"agree": 1, "disagree": 0}, "mean_difference": 0.085, "mean_absolute_difference_as_percent_of_the_mean_size": 18.5, "mean_absolute_difference_in_changes_between_members_as_percent_of_their_mean_size": 9.4}, "r²SCAN against HSE06": {"on_each_member's_sign": {"agree": 2, "disagree": 0}, "on_each_pair's_order": {"agree": 1, "disagree": 0}, "mean_difference": -0.05, "mean_absolute_difference_as_percent_of_the_mean_size": 10.9, "mean_absolute_difference_in_changes_between_members_as_percent_of_their_mean_size": 6.2}, "r²SCAN+rVV10 against HSE06": {"on_each_member's_sign": {"agree": 2, "disagree": 0}, "on_each_pair's_order": {"agree": 1, "disagree": 0}, "mean_difference": -0.065, "mean_absolute_difference_as_percent_of_the_mean_size": 14.1, "mean_absolute_difference_in_changes_between_members_as_percent_of_their_mean_size": 3.1}, "RPBE against HSE06": {"on_each_member's_sign": {"agree": 2, "disagree": 0}, "on_each_pair's_order": {"agree": 1, "disagree": 0}, "mean_difference": -0.13, "mean_absolute_difference_as_percent_of_the_mean_size": 28.3, "mean_absolute_difference_in_changes_between_members_as_percent_of_their_mean_size": 6.2}}}, {"quantity": "the reaction energy, in eV", "methods_and_checks": ["Plane-wave PAW DFT, with waves that fade out about a cutoff of 510 eV and end at 561, the one k-point (¼, ¼, ¼) and 0.01 eV of Gaussian smearing. A learned potential proposed each route, and r²SCAN and HSE06 each relaxed its ends and its elastic band, unless a member's note says otherwise. The other hybrids are single points on HSE06's path, and the other functionals on r²SCAN's. Each member has its own lowest route, so the partner atoms can differ, as well as what the series changes. A route has a start and an end. Each is this route's own local minimum, with the reactants or the products side by side, and their lowest form can lie well under it. Against 10 measured activation energies of H₂'s reaction with dangling bonds and of the H's loss, with zero-point terms, HSE06 was 0.35 eV off on average (16% of their size). That missed our marks, but beat predicting no change between like cases. The others' mean misses were: HISS 0.36 eV (17%), r²SCAN 0.39 eV (18%). At the Si and Ge of a channel, its barriers counted from H₂ in the gas were on average 0.33 eV too low (21%), and its energies to free an H atom 0.48 eV too high (18%). Some of the measured barriers count from H₂ dissolved in the oxide, which could move that first error by 0.1 eV (6%) either way. Those are all in Si, SiGe, SiC or SiO₂, and no other material's, passivant's or step's energy was checked."], "members": [{"member": "one of the stack's own Al–O bonds, at Al189–O156, 1.4 Å into the amorphous Al₂SiO₅ from interface 1, the Ga face, (0001), of GaN under Al₂SiO₅", "note": "In HSE06 and r²SCAN no part of the molecule ends on the bond's own Al189.", "HSE06": 1.95, "HISS": 2.03, "r²SCAN": 2.04, "r²SCAN+rVV10": 2.04, "RPBE": 1.99}, {"member": "one of the stack's own Ga–O bonds, at Ga148–O163, 0.1 Å into the amorphous Al₂SiO₅ from interface 1, the Ga face, (0001), of GaN under Al₂SiO₅", "note": "In r²SCAN another route's end, with the products placed otherwise, lies 0.51 eV under this one's, so the barrier from there is that much higher.", "HSE06": 0.88, "HISS": 0.84, "r²SCAN": 0.97, "r²SCAN+rVV10": 0.99, "RPBE": 1.1}], "agreement": {"margin": 0.05, "all methods": {"on_each_member's_sign": {"agree": 2, "disagree": 0}, "on_each_pair's_order": {"agree": 1, "disagree": 0}}, "HISS against HSE06": {"on_each_member's_sign": {"agree": 2, "disagree": 0}, "on_each_pair's_order": {"agree": 1, "disagree": 0}, "mean_difference": 0.02, "mean_absolute_difference_as_percent_of_the_mean_size": 4.2, "mean_absolute_difference_in_changes_between_members_as_percent_of_their_mean_size": 11.2}, "r²SCAN against HSE06": {"on_each_member's_sign": {"agree": 2, "disagree": 0}, "on_each_pair's_order": {"agree": 1, "disagree": 0}, "mean_difference": 0.09, "mean_absolute_difference_as_percent_of_the_mean_size": 6.4, "mean_absolute_difference_in_changes_between_members_as_percent_of_their_mean_size": 0.0}, "r²SCAN+rVV10 against HSE06": {"on_each_member's_sign": {"agree": 2, "disagree": 0}, "on_each_pair's_order": {"agree": 1, "disagree": 0}, "mean_difference": 0.1, "mean_absolute_difference_as_percent_of_the_mean_size": 7.1, "mean_absolute_difference_in_changes_between_members_as_percent_of_their_mean_size": 1.9}, "RPBE against HSE06": {"on_each_member's_sign": {"agree": 2, "disagree": 0}, "on_each_pair's_order": {"agree": 1, "disagree": 0}, "mean_difference": 0.13, "mean_absolute_difference_as_percent_of_the_mean_size": 9.2, "mean_absolute_difference_in_changes_between_members_as_percent_of_their_mean_size": 16.8}}}, {"quantity": "the top's height over the separated reactants, with the site neutral, any molecule in the gas and any carrier at the band edge of GaN, in eV", "methods_and_checks": ["Plane-wave PAW DFT, with waves that fade out about a cutoff of 510 eV and end at 561, the one k-point (¼, ¼, ¼) and 0.01 eV of Gaussian smearing. A learned potential proposed each route, and r²SCAN and HSE06 each relaxed its ends and its elastic band, unless a member's note says otherwise. The other hybrids are single points on HSE06's path, and the other functionals on r²SCAN's. Each member has its own lowest route, so the partner atoms can differ, as well as what the series changes. A route has a start and an end. Each is this route's own local minimum, with the reactants or the products side by side, and their lowest form can lie well under it. Against 10 measured activation energies of H₂'s reaction with dangling bonds and of the H's loss, with zero-point terms, HSE06 was 0.35 eV off on average (16% of their size). That missed our marks, but beat predicting no change between like cases. The others' mean misses were: HISS 0.36 eV (17%), r²SCAN 0.39 eV (18%). At the Si and Ge of a channel, its barriers counted from H₂ in the gas were on average 0.33 eV too low (21%), and its energies to free an H atom 0.48 eV too high (18%). Some of the measured barriers count from H₂ dissolved in the oxide, which could move that first error by 0.1 eV (6%) either way. Those are all in Si, SiGe, SiC or SiO₂, and no other material's, passivant's or step's energy was checked."], "members": [{"member": "one of the stack's own Al–O bonds, at Al189–O156, 1.4 Å into the amorphous Al₂SiO₅ from interface 1, the Ga face, (0001), of GaN under Al₂SiO₅", "note": "In HSE06 and r²SCAN no part of the molecule ends on the bond's own Al189.", "HSE06": 3.24, "HISS": 3.33, "r²SCAN": 3.21, "r²SCAN+rVV10": 3.08, "RPBE": 3.55}, {"member": "one of the stack's own Ga–O bonds, at Ga148–O163, 0.1 Å into the amorphous Al₂SiO₅ from interface 1, the Ga face, (0001), of GaN under Al₂SiO₅", "note": "In r²SCAN another route's end, with the products placed otherwise, lies 0.51 eV under this one's, so the barrier from there is that much higher.", "HSE06": 2.12, "HISS": 2.06, "r²SCAN": 2.09, "r²SCAN+rVV10": 1.99, "RPBE": 2.6}], "agreement": {"margin": 0.05, "all methods": {"on_each_member's_sign": {"agree": 2, "disagree": 0}, "on_each_pair's_order": {"agree": 1, "disagree": 0}}, "HISS against HSE06": {"on_each_member's_sign": {"agree": 2, "disagree": 0}, "on_each_pair's_order": {"agree": 1, "disagree": 0}, "mean_difference": 0.015, "mean_absolute_difference_as_percent_of_the_mean_size": 2.8, "mean_absolute_difference_in_changes_between_members_as_percent_of_their_mean_size": 13.4}, "r²SCAN against HSE06": {"on_each_member's_sign": {"agree": 2, "disagree": 0}, "on_each_pair's_order": {"agree": 1, "disagree": 0}, "mean_difference": -0.03, "mean_absolute_difference_as_percent_of_the_mean_size": 1.1, "mean_absolute_difference_in_changes_between_members_as_percent_of_their_mean_size": 0.0}, "r²SCAN+rVV10 against HSE06": {"on_each_member's_sign": {"agree": 2, "disagree": 0}, "on_each_pair's_order": {"agree": 1, "disagree": 0}, "mean_difference": -0.145, "mean_absolute_difference_as_percent_of_the_mean_size": 5.4, "mean_absolute_difference_in_changes_between_members_as_percent_of_their_mean_size": 2.7}, "RPBE against HSE06": {"on_each_member's_sign": {"agree": 2, "disagree": 0}, "on_each_pair's_order": {"agree": 1, "disagree": 0}, "mean_difference": 0.395, "mean_absolute_difference_as_percent_of_the_mean_size": 14.7, "mean_absolute_difference_in_changes_between_members_as_percent_of_their_mean_size": 15.2}}}]}